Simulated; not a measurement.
{"formula": "Sc3CSe", "space_group": "P2_1/m", "property": "relaxed structure and formation energy", "method": {"name": "r²SCAN", "program": "dft", "known_error": "On compounds other than oxides and halides in our tests, it missed measured formation enthalpies by 0.06 eV per atom and volumes by 1.6% on average. Its competing phases and elements may have used any of our builds. Put on one zero, their energies agreed within 0.13 meV per atom in nine of ten, but about one magnetic run in fifty ended in another state."}, "notes": ["A learned potential took the relaxation's first steps, and DFT finished it. No distortion of lower symmetry was looked for, except any that an order of spins or orbitals brings, so the crystal may be unstable against one.", "The hull is built from a list of measured and predicted phases of these elements, in the same method. Most of those were relaxed by a learned potential and then loosely by DFT, which in a few left the potential's cell as it was.", "In our tests the cohesive energies of 22 transition metals missed by 0.4 eV per atom on average, and a compound carries its elements' errors in proportion.", "The states at the Fermi level are averaged over about 0.1 eV.", "A label such as Sc1 counts that element's sites, in the structure's order.", "The formation energy is relative to hcp Sc (ferromagnetic in r²SCAN, unlike the real metal; the moments lower that metal by about 40 meV per Sc atom), graphite and trigonal Se.", "r²SCAN can give a metal moments that are too large, or that the real one lacks, and can choose the wrong order."], "values": {"formation_energy_eV_per_atom": -1.04, "energy_above_hull_meV_per_atom": 74, "cohesive_energy_eV_per_atom": 5.49, "band_gap_eV": 0.0, "states_at_fermi_level_per_eV_per_atom": 0.45, "unenhanced_sommerfeld_coefficient_mJ_per_K2_per_mol_of_atoms": 1.06, "density_g_per_cm3": 4.1, "volume_Å3_per_atom": 18.29, "magnetic_order": "antiferromagnetic", "kind_of_order_is_decided_in_this_method": true, "net_moment_μB_per_formula_unit": 0.0, "dimensions_of_bonding": 3, "is_polar": false, "nearest_neighbours_Å": {"Sc–C": 2.25, "Sc–Se": 2.78}, "neighbours": {"Sc1": "3 C (1 at 2.26 and 2 at 2.34 Å), 2 Se at 2.81 Å and 10 Sc at 3.03 to 3.50 Å", "Sc2": "1 C at 2.30 Å, 3 Se (2 at 2.78 and 1 at 2.83 Å) and 7 Sc (4 at 3.21, 2 at 3.45 and 1 at 3.47 Å)", "Sc3": "2 C at 2.25 Å (100° apart), 2 Se at 2.85 Å and 9 Sc at 3.03 to 3.50 Å", "C": "6 Sc at 2.25 to 2.34 Å", "Se": "7 Sc at 2.78 to 2.85 Å"}, "lowest_mixture_of_other_formulas": [{"formula": "Sc6C3Se2", "space_group": "C2/m", "share_of_atoms": 0.677, "formation_energy_eV_per_atom": -1.18, "structure_is_from": "Alexandria"}, {"formula": "Sc6CSe5", "space_group": "C2/m", "share_of_atoms": 0.185, "formation_energy_eV_per_atom": -1.71, "structure_is_by_analogy": true}, {"formula": "Sc", "share_of_atoms": 0.139}], "energy_above_that_mixture_meV_per_atom": 74}, "structure": {"cell": {"a": 6.474, "b": 3.446, "c": 8.589, "beta": 107.33}, "sites": [["Sc", "2e", 0.0666, 0.25, 0.3732], ["Sc", "2e", 0.2323, 0.25, 0.9253], ["Sc", "2e", 0.5823, 0.25, 0.3194], ["C", "2e", 0.1856, 0.25, 0.6488], ["Se", "2e", 0.7746, 0.25, 0.8222]], "relaxed_in": "r²SCAN", "before_relaxation": {"source": "a calculated one from the Alexandria database", "space_group": "P2_1/m", "cell": {"a": 6.505, "b": 3.468, "c": 8.509, "beta": 106.52}, "sites": [["Sc", "2e", 0.066, 0.25, 0.3724], ["Sc", "2e", 0.229, 0.25, 0.9282], ["Sc", "2e", 0.5857, 0.25, 0.32], ["C", "2e", 0.1872, 0.25, 0.6491], ["Se", "2e", 0.7727, 0.25, 0.8195]]}}, "notes_on_the_results": {"notes": ["Through its 3 C and 2 Se, Sc1 shares edges with 9 Sc, and corners with 9 Sc (Sc–C/Se–Sc 98 to 176°). Through its 1 C and 3 Se, Sc2 shares edges with 6 Sc, and corners with 11 Sc (Sc–C/Se–Sc 77 to 168°). Through its 2 C and 2 Se, Sc3 shares edges with 5 Sc, and corners with 12 Sc (Sc–C/Se–Sc 90 to 176°).", "Another structure of this formula, one built by analogy with a form of Ti₃CSe, in space group Cmcm, lies 59 meV per atom below the crystal. That structure has a formation energy of −1.099 eV per atom and 17.2 Å³ per atom, and is listed with 10 atoms in its primitive cell. On its own mesh of k-points, that structure's gap is zero in r²SCAN (a full calculation may find another magnetic order, and a gap that differs by about 1 eV)."]}, "run_times": {"relaxation_and_ground_state": ["The learned potential PET-MAD, first guess at the structure, which DFT may not use (10 atoms): 10 s on 4 vCPUs (Intel Xeon).", "r²SCAN single point, 2 runs (10 atoms): 10 s (168 k-points, light settings) and 12 s (48 k-points, spin-polarised) on 4 vCPUs (Intel Xeon).", "r²SCAN single point, 16 runs (spin-polarised): from 7 s (10 atoms, 168 k-points, light settings) to 63 s (20 atoms, 90 k-points, light settings) on 16 vCPUs, summing to 6.7 min.", "r²SCAN relaxation, 2 runs (spin-polarised): 37 s (10 atoms, 210 k-points, 6 steps) and 39 s (20 atoms, 108 k-points, 7 steps) on 16 vCPUs (Intel Xeon).", "r²SCAN single point with band energies (20 atoms, 240 k-points, bands at 182 k-points, spin-polarised): 92 s on 16 vCPUs (Intel Xeon).", "Together these used 2.6 vCPU-hours."]}}